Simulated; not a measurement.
{"material": "monolayer WSe₂ on AuAl₂(111)", "family": "contacts to monolayer semiconductors", "design": {"channel": "WSe2", "contact": "AuAl2", "face": null}, "system": "monolayer WSe₂ on AuAl₂(111)", "channel": "WSe₂", "contact": "AuAl₂", "contact_structure": "fluorite", "contact_face": "(111)", "method": "One unstrained sheet on a slab of the contact, relaxed in r²SCAN+rVV10 by our DFT code, with 0.1 eV of Gaussian smearing, from a structure that the learned potential PET-MAD had chosen and relaxed. The free sheet's HSE06 band edges, with spin–orbit shifts from r²SCAN in VASP, are placed by the electrostatic potential at the sheet's innermost atoms. The values are the cells' weighted mean.", "check_against_measurements": {"summary": "Against published spectra of 18 monolayers on clean conductors (such as those of Bruix et al.), hole barriers were 0.20 eV off (root mean square, and 0.64 at worst), and the change from one channel to another 0.13 eV off, while three monolayer transistors' electron barriers (Xing et al. and Liu et al.) were 0.16 to 0.63 eV under the calculated ones. The change from one contact to another is much less sure: in those spectra it was 0.23 eV off, no better than predicting no change (0.20), and in devices, mostly of thicker flakes that were calculated as one sheet, it was 0.34 eV off against 0.42, a gain that rests on one laboratory's series, with only 5 of 14 large calculated changes measured at half their size or more. One more measured contact gave no result, as its relaxation didn't settle. A later comparison, with one spectrum each of MoSSe, WSSe, PtTe₂, phosphorene, arsenene and PbI₂ (such as that of Sakano et al.), was worse: their hole barriers were 0.38 eV off (0.73 for phosphorene), and a change of channel 0.41 eV, against 0.73 for predicting none. Beyond those, only the dichalcogenides of Mo and W, PtSe₂, InSe and GaSe were compared. The other properties, the metallic compounds and most of the other contacts weren't.", "properties": {"electron barrier": {"bar": "missed, with an error of 0.23 eV in a change of contact in spectra, against 0.20 for predicting no change, though it met the bar in devices and, over all the spectra, for a change of channel", "least_change_taken_as_resolved": "0.45 eV"}, "hole barrier": {"bar": "missed, with an error of 0.23 eV in a change of contact in spectra, against 0.20 for predicting no change, though it met the bar in devices and, over all the spectra, for a change of channel", "least_change_taken_as_resolved": "0.45 eV"}}, "failed": {"a barrier's change between two contacts, against spectra": "an error in a change of 0.23 eV, against a bar of 0.40 and 0.20 for predicting no change, though it beat that against devices"}}, "limits": "This is an ideal, clean and static contact to an undoped sheet, unlike a metal that is evaporated straight onto one. The free sheet's edges are moved rigidly, which leaves out the contact's screening of the gap and the mixing of their states. Barriers read from transistors can be far lower. Only pure Fe, Co and Ni have spin, and no charge density wave is looked for, though a contact's free top layer can relax into one. The sheet can shift one thin slab's work function by up to about 0.3 eV.", "definitions": "The electron barrier is the sheet's conduction edge less the Fermi level, and the hole barrier the Fermi level less its valence edge. The spacing is between the two facing planes of atoms. The work of separation parts the two without letting either relax.", "free_sheet": {"structure": "2H", "lattice_A": [3.299, 3.299], "ionisation_energy_eV": 5.229, "electron_affinity_eV": 3.48}, "values": {"electron_barrier_eV": 0.732, "hole_barrier_eV": 1.017, "work_function_of_slab_underside_eV": 4.408, "vacuum_level_change_on_adding_sheet_eV": -0.171, "rigid_work_of_separation_J_per_m2": 0.501, "spacing_between_outer_planes_A": 2.755}, "cells": [{"contact_thickness": "9 planes", "contact_strains": [0.0187, 0.0187], "area_A2": 113.09, "weight": 0.5, "values": {"electron_barrier_eV": 0.649, "hole_barrier_eV": 1.101, "work_function_of_slab_underside_eV": 4.316, "vacuum_level_change_on_adding_sheet_eV": -0.164, "rigid_work_of_separation_J_per_m2": 0.528, "spacing_between_outer_planes_A": 2.721}, "largest_force_eV_per_A": 0.038, "structure_from_learned_potential": {"cell_A": [[0.0, 11.427, 0.0], [-9.896, -5.714, 0.0], [0.0, 0.0, 28.081]], "symbols": ["W", "Se", "Se", "W", "Se", "Se", "W", "Se", "Se", "W", "Se", "Se", "W", "Se", "Se", "W", "Se", "Se", "W", "Se", "Se", "W", "Se", "Se", "W", "Se", "Se", "W", "Se", "Se", "W", "Se", "Se", "W", "Se", "Se", "Al", "Al", "Al", "Al", "Al", "Al", "Al", "Au", "Au", "Au", "Au", "Au", "Au", "Au", "Al", "Al", "Al", "Al", "Al", "Al", "Al", "Al", "Al", "Al", "Al", "Al", "Al", "Al", "Au", "Au", "Au", "Au", "Au", "Au", "Au", "Al", "Al", "Al", "Al", "Al", "Al", "Al", "Al", "Al", "Al", "Al", "Al", "Al", "Al", "Au", "Au", "Au", "Au", "Au", "Au", "Au", "Al", "Al", "Al", "Al", "Al", "Al", "Al"], "positions_A": [[-10.008, 4.462, 19.364], [-10.018, 6.401, 20.985], [-9.985, 6.338, 17.67], [-6.712, 4.488, 19.392], [-6.708, 6.408, 21.03], [-6.683, 6.358, 17.692], [-8.34, 7.332, 19.327], [-8.348, 9.224, 21.022], [-8.292, 9.247, 17.692], [-9.972, 10.205, 19.348], [-10.009, 12.075, 21.068], [-9.964, 12.127, 17.74], [-5.051, 7.343, 19.345], [-5.034, 9.244, 21.028], [-5.07, 9.247, 17.688], [-6.689, 10.206, 19.382], [-6.675, 12.102, 21.078], [-6.721, 12.117, 17.751], [-8.346, 13.056, 19.431], [-8.365, 14.979, 21.081], [-8.344, 14.931, 17.754], [-1.746, 7.332, 19.377], [-1.77, 9.25, 21.031], [-1.77, 9.206, 17.7], [-3.411, 10.196, 19.334], [-3.382, 12.116, 20.991], [-3.461, 12.11, 17.671], [-5.067, 13.076, 19.368], [-5.032, 14.975, 21.038], [-5.083, 14.998, 17.704], [-1.757, 13.056, 19.288], [-1.748, 14.943, 20.978], [-1.728, 15.006, 17.67], [-3.406, 15.929, 19.33], [-3.408, 17.806, 21.025], [-3.387, 17.848, 17.685], [-0.009, 0.029, 15.068], [-1.437, 4.037, 15.073], [-4.194, 0.792, 15.074], [-7.094, -2.459, 15.122], [-2.823, 8.154, 15.131], [-5.642, 4.88, 15.121], [-8.496, 1.616, 14.958], [-3.771, 3.231, 14.387], [-5.186, 7.337, 14.416], [-8.005, 4.09, 14.431], [-0.971, 6.504, 14.415], [-6.585, -0.024, 14.433], [-9.439, -3.264, 14.376], [-2.333, -0.832, 14.387], [-1.885, 1.617, 13.607], [-3.321, 5.694, 13.625], [-6.119, 2.442, 13.62], [-8.956, -0.836, 13.615], [-4.699, -1.651, 13.63], [-7.54, 6.538, 13.626], [-0.478, 8.967, 13.616], [-8.011, 4.081, 11.801], [-9.425, -3.265, 11.801], [-2.356, -0.816, 11.801], [-5.184, 7.346, 11.801], [-0.942, 6.53, 11.801], [-3.77, 3.265, 11.801], [-6.598, 0.0, 11.801], [-1.885, 1.632, 11.016], [-3.299, 5.714, 11.016], [-6.126, 2.449, 11.016], [-8.954, -0.816, 11.016], [-4.712, -1.632, 11.016], [-7.54, 6.53, 11.016], [-0.471, 8.979, 11.016], [0.0, 0.0, 10.16], [-1.414, 4.081, 10.16], [-4.241, 0.816, 10.16], [-7.069, -2.449, 10.16], [-2.828, 8.162, 10.16], [-5.655, 4.897, 10.16], [-8.482, 1.632, 10.16], [-6.126, 2.449, 8.417], [-7.54, 6.53, 8.417], [-0.471, 8.979, 8.417], [-3.299, 5.714, 8.417], [-8.954, -0.816, 8.417], [-1.885, 1.632, 8.417], [-4.712, -1.632, 8.417], [0.0, 0.0, 7.547], [-1.414, 4.081, 7.547], [-4.241, 0.816, 7.547], [-7.069, -2.449, 7.547], [-2.828, 8.162, 7.547], [-5.655, 4.897, 7.547], [-8.482, 1.632, 7.547], [-8.011, 4.081, 7.0], [-9.425, -3.265, 7.0], [-2.356, -0.816, 7.0], [-5.184, 7.346, 7.0], [-0.942, 6.53, 7.0], [-3.77, 3.265, 7.0], [-6.598, 0.0, 7.0]]}, "structure_after_dft": {"cell_A": [[0.0, 11.427, 0.0], [-9.896, -5.714, 0.0], [0.0, 0.0, 28.081]], "symbols": ["W", "Se", "Se", "W", "Se", "Se", "W", "Se", "Se", "W", "Se", "Se", "W", "Se", "Se", "W", "Se", "Se", "W", "Se", "Se", "W", "Se", "Se", "W", "Se", "Se", "W", "Se", "Se", "W", "Se", "Se", "W", "Se", "Se", "Al", "Al", "Al", "Al", "Al", "Al", "Al", "Au", "Au", "Au", "Au", "Au", "Au", "Au", "Al", "Al", "Al", "Al", "Al", "Al", "Al", "Al", "Al", "Al", "Al", "Al", "Al", "Al", "Au", "Au", "Au", "Au", "Au", "Au", "Au", "Al", "Al", "Al", "Al", "Al", "Al", "Al", "Al", "Al", "Al", "Al", "Al", "Al", "Al", "Au", "Au", "Au", "Au", "Au", "Au", "Au", "Al", "Al", "Al", "Al", "Al", "Al", "Al"], "positions_A": [[-9.992, 4.461, 19.417], [-10.01, 6.401, 21.029], [-9.976, 6.344, 17.705], [-6.703, 4.485, 19.436], [-6.703, 6.406, 21.074], [-6.682, 6.371, 17.722], [-8.336, 7.343, 19.383], [-8.345, 9.235, 21.067], [-8.3, 9.254, 17.718], [-9.974, 10.211, 19.396], [-10.006, 12.085, 21.103], [-9.972, 12.129, 17.759], [-5.047, 7.341, 19.399], [-5.032, 9.244, 21.072], [-5.054, 9.245, 17.722], [-6.688, 10.205, 19.427], [-6.68, 12.098, 21.115], [-6.716, 12.112, 17.775], [-8.343, 13.057, 19.471], [-8.352, 14.975, 21.117], [-8.335, 14.938, 17.776], [-1.744, 7.336, 19.423], [-1.758, 9.246, 21.078], [-1.753, 9.216, 17.727], [-3.396, 10.193, 19.391], [-3.379, 12.111, 21.038], [-3.452, 12.097, 17.705], [-5.064, 13.065, 19.421], [-5.035, 14.969, 21.083], [-5.078, 14.979, 17.734], [-1.753, 13.052, 19.339], [-1.745, 14.945, 21.022], [-1.734, 15.0, 17.702], [-3.407, 15.919, 19.385], [-3.404, 17.807, 21.069], [-3.393, 17.837, 17.716], [-0.015, 0.026, 15.041], [-1.438, 4.057, 15.035], [-4.212, 0.802, 15.034], [-7.09, -2.45, 15.025], [-2.836, 8.152, 15.024], [-5.661, 4.895, 15.01], [-8.498, 1.624, 14.892], [-3.777, 3.249, 14.33], [-5.196, 7.347, 14.326], [-8.023, 4.093, 14.349], [-0.968, 6.511, 14.339], [-6.587, -0.009, 14.351], [-9.442, -3.265, 14.325], [-2.353, -0.823, 14.327], [-1.891, 1.625, 13.629], [-3.319, 5.698, 13.639], [-6.123, 2.448, 13.628], [-8.962, -0.833, 13.627], [-4.708, -1.637, 13.639], [-7.554, 6.539, 13.636], [-0.484, 8.98, 13.628], [-8.011, 4.081, 11.765], [-9.425, -3.265, 11.765], [-2.356, -0.816, 11.765], [-5.184, 7.346, 11.765], [-0.942, 6.53, 11.765], [-3.77, 3.265, 11.765], [-6.598, 0.0, 11.765], [-1.885, 1.632, 10.999], [-3.299, 5.714, 10.999], [-6.126, 2.449, 10.999], [-8.954, -0.816, 10.999], [-4.712, -1.632, 10.999], [-7.54, 6.53, 10.999], [-0.471, 8.979, 10.999], [0.0, 0.0, 10.179], [-1.414, 4.081, 10.179], [-4.241, 0.816, 10.179], [-7.069, -2.449, 10.179], [-2.828, 8.162, 10.179], [-5.655, 4.897, 10.179], [-8.482, 1.632, 10.179], [-6.126, 2.449, 8.358], [-7.54, 6.53, 8.358], [-0.471, 8.979, 8.358], [-3.299, 5.714, 8.358], [-8.954, -0.816, 8.358], [-1.885, 1.632, 8.358], [-4.712, -1.632, 8.358], [0.0, 0.0, 7.612], [-1.414, 4.081, 7.612], [-4.241, 0.816, 7.612], [-7.069, -2.449, 7.612], [-2.828, 8.162, 7.612], [-5.655, 4.897, 7.612], [-8.482, 1.632, 7.612], [-8.011, 4.081, 6.975], [-9.425, -3.265, 6.975], [-2.356, -0.816, 6.975], [-5.184, 7.346, 6.975], [-0.942, 6.53, 6.975], [-3.77, 3.265, 6.975], [-6.598, 0.0, 6.975]]}}, {"contact_thickness": "12 planes", "contact_strains": [0.0187, 0.0187], "area_A2": 113.09, "weight": 0.5, "values": {"electron_barrier_eV": 0.815, "hole_barrier_eV": 0.934, "work_function_of_slab_underside_eV": 4.501, "vacuum_level_change_on_adding_sheet_eV": -0.177, "rigid_work_of_separation_J_per_m2": 0.473, "spacing_between_outer_planes_A": 2.789}, "largest_force_eV_per_A": 0.016, "structure_from_learned_potential": {"cell_A": [[0.0, 11.427, 0.0], [-9.896, -5.714, 0.0], [0.0, 0.0, 31.532]], "symbols": ["W", "Se", "Se", "W", "Se", "Se", "W", "Se", "Se", "W", "Se", "Se", "W", "Se", "Se", "W", "Se", "Se", "W", "Se", "Se", "W", "Se", "Se", "W", "Se", "Se", "W", "Se", "Se", "W", "Se", "Se", "W", "Se", "Se", "Al", "Al", "Al", "Al", "Al", "Al", "Al", "Au", "Au", "Au", "Au", "Au", "Au", "Au", "Al", "Al", "Al", "Al", "Al", "Al", "Al", "Al", "Al", "Al", "Al", "Al", "Al", "Al", "Au", "Au", "Au", "Au", "Au", "Au", "Au", "Al", "Al", "Al", "Al", "Al", "Al", "Al", "Al", "Al", "Al", "Al", "Al", "Al", "Al", "Au", "Au", "Au", "Au", "Au", "Au", "Au", "Al", "Al", "Al", "Al", "Al", "Al", "Al", "Al", "Al", "Al", "Al", "Al", "Al", "Al", "Au", "Au", "Au", "Au", "Au", "Au", "Au", "Al", "Al", "Al", "Al", "Al", "Al", "Al"], "positions_A": [[-10.009, 4.454, 22.811], [-10.016, 6.395, 24.426], [-9.984, 6.329, 21.114], [-6.71, 4.482, 22.842], [-6.708, 6.403, 24.477], [-6.679, 6.349, 21.139], [-8.339, 7.324, 22.77], [-8.346, 9.216, 24.468], [-8.289, 9.242, 21.134], [-9.967, 10.196, 22.794], [-10.008, 12.066, 24.518], [-9.959, 12.123, 21.187], [-5.048, 7.335, 22.782], [-5.03, 9.237, 24.476], [-5.07, 9.24, 21.136], [-6.685, 10.2, 22.83], [-6.67, 12.095, 24.529], [-6.722, 12.111, 21.201], [-8.344, 13.049, 22.89], [-8.365, 14.975, 24.532], [-8.342, 14.922, 21.204], [-1.744, 7.323, 22.823], [-1.77, 9.243, 24.478], [-1.768, 9.198, 21.145], [-3.408, 10.19, 22.776], [-3.379, 12.109, 24.434], [-3.462, 12.104, 21.116], [-5.063, 13.074, 22.818], [-5.03, 14.97, 24.486], [-5.084, 14.992, 21.15], [-1.755, 13.048, 22.721], [-1.746, 14.937, 24.417], [-1.727, 15.0, 21.114], [-3.405, 15.922, 22.772], [-3.407, 17.798, 24.473], [-3.385, 17.844, 21.132], [-0.007, 0.032, 18.519], [-1.436, 4.04, 18.513], [-4.19, 0.791, 18.524], [-7.094, -2.457, 18.581], [-2.822, 8.154, 18.591], [-5.639, 4.88, 18.582], [-8.496, 1.617, 18.4], [-3.771, 3.23, 17.84], [-5.186, 7.339, 17.87], [-8.002, 4.092, 17.887], [-0.971, 6.505, 17.868], [-6.582, -0.023, 17.891], [-9.437, -3.261, 17.828], [-2.329, -0.834, 17.84], [-1.884, 1.617, 17.055], [-3.323, 5.694, 17.075], [-6.118, 2.443, 17.07], [-8.951, -0.835, 17.062], [-4.696, -1.65, 17.081], [-7.538, 6.54, 17.077], [-0.475, 8.967, 17.065], [-8.011, 4.081, 15.249], [-9.425, -3.265, 15.249], [-2.356, -0.816, 15.249], [-5.184, 7.346, 15.249], [-0.942, 6.53, 15.249], [-3.77, 3.265, 15.249], [-6.598, 0.0, 15.249], [-1.885, 1.632, 14.463], [-3.299, 5.714, 14.463], [-6.126, 2.449, 14.463], [-8.954, -0.816, 14.463], [-4.712, -1.632, 14.463], [-7.54, 6.53, 14.463], [-0.471, 8.979, 14.463], [0.0, 0.0, 13.599], [-1.414, 4.081, 13.599], [-4.241, 0.816, 13.599], [-7.069, -2.449, 13.599], [-2.828, 8.162, 13.599], [-5.655, 4.897, 13.599], [-8.482, 1.632, 13.599], [-6.126, 2.449, 11.857], [-7.54, 6.53, 11.857], [-0.471, 8.979, 11.857], [-3.299, 5.714, 11.857], [-8.954, -0.816, 11.857], [-1.885, 1.632, 11.857], [-4.712, -1.632, 11.857], [0.0, 0.0, 11.008], [-1.414, 4.081, 11.008], [-4.241, 0.816, 11.008], [-7.069, -2.449, 11.008], [-2.828, 8.162, 11.008], [-5.655, 4.897, 11.008], [-8.482, 1.632, 11.008], [-8.011, 4.081, 10.175], [-9.425, -3.265, 10.175], [-2.356, -0.816, 10.175], [-5.184, 7.346, 10.175], [-0.942, 6.53, 10.175], [-3.77, 3.265, 10.175], [-6.598, 0.0, 10.175], [-4.241, 0.816, 8.416], [-5.655, 4.897, 8.416], [-8.482, 1.632, 8.416], [-1.414, 4.081, 8.416], [-7.069, -2.449, 8.416], [0.0, 0.0, 8.416], [-2.828, 8.162, 8.416], [-8.011, 4.081, 7.549], [-9.425, -3.265, 7.549], [-2.356, -0.816, 7.549], [-5.184, 7.346, 7.549], [-0.942, 6.53, 7.549], [-3.77, 3.265, 7.549], [-6.598, 0.0, 7.549], [-6.126, 2.449, 7.0], [-7.54, 6.53, 7.0], [-0.471, 8.979, 7.0], [-3.299, 5.714, 7.0], [-8.954, -0.816, 7.0], [-1.885, 1.632, 7.0], [-4.712, -1.632, 7.0]]}, "structure_after_dft": {"cell_A": [[0.0, 11.427, 0.0], [-9.896, -5.714, 0.0], [0.0, 0.0, 31.532]], "symbols": ["W", "Se", "Se", "W", "Se", "Se", "W", "Se", "Se", "W", "Se", "Se", "W", "Se", "Se", "W", "Se", "Se", "W", "Se", "Se", "W", "Se", "Se", "W", "Se", "Se", "W", "Se", "Se", "W", "Se", "Se", "W", "Se", "Se", "Al", "Al", "Al", "Al", "Al", "Al", "Al", "Au", "Au", "Au", "Au", "Au", "Au", "Au", "Al", "Al", "Al", "Al", "Al", "Al", "Al", "Al", "Al", "Al", "Al", "Al", "Al", "Al", "Au", "Au", "Au", "Au", "Au", "Au", "Au", "Al", "Al", "Al", "Al", "Al", "Al", "Al", "Al", "Al", "Al", "Al", "Al", "Al", "Al", "Au", "Au", "Au", "Au", "Au", "Au", "Au", "Al", "Al", "Al", "Al", "Al", "Al", "Al", "Al", "Al", "Al", "Al", "Al", "Al", "Al", "Au", "Au", "Au", "Au", "Au", "Au", "Au", "Al", "Al", "Al", "Al", "Al", "Al", "Al"], "positions_A": [[-9.997, 4.447, 22.905], [-10.013, 6.386, 24.521], [-9.979, 6.332, 21.193], [-6.706, 4.47, 22.927], [-6.707, 6.39, 24.566], [-6.686, 6.357, 21.216], [-8.339, 7.327, 22.874], [-8.348, 9.218, 24.56], [-8.31, 9.242, 21.215], [-9.98, 10.192, 22.892], [-10.01, 12.068, 24.596], [-9.98, 12.109, 21.256], [-5.05, 7.326, 22.893], [-5.034, 9.228, 24.566], [-5.058, 9.229, 21.216], [-6.69, 10.188, 22.92], [-6.684, 12.082, 24.606], [-6.718, 12.094, 21.268], [-8.347, 13.039, 22.96], [-8.357, 14.959, 24.606], [-8.339, 14.922, 21.267], [-1.75, 7.317, 22.916], [-1.76, 9.231, 24.568], [-1.754, 9.199, 21.222], [-3.4, 10.175, 22.882], [-3.38, 12.094, 24.53], [-3.451, 12.082, 21.196], [-5.066, 13.047, 22.912], [-5.039, 14.952, 24.575], [-5.078, 14.958, 21.23], [-1.755, 13.038, 22.832], [-1.75, 14.927, 24.518], [-1.739, 14.985, 21.193], [-3.411, 15.903, 22.881], [-3.409, 17.79, 24.564], [-3.399, 17.816, 21.213], [-0.009, 0.024, 18.479], [-1.437, 4.048, 18.484], [-4.208, 0.801, 18.468], [-7.082, -2.451, 18.442], [-2.829, 8.153, 18.436], [-5.66, 4.894, 18.42], [-8.491, 1.623, 18.312], [-3.775, 3.248, 17.765], [-5.19, 7.345, 17.759], [-8.021, 4.091, 17.78], [-0.96, 6.506, 17.774], [-6.585, -0.01, 17.781], [-9.438, -3.264, 17.761], [-2.346, -0.824, 17.763], [-1.886, 1.625, 17.041], [-3.308, 5.694, 17.043], [-6.118, 2.445, 17.029], [-8.962, -0.836, 17.031], [-4.702, -1.635, 17.042], [-7.554, 6.538, 17.041], [-0.482, 8.979, 17.031], [-8.011, 4.081, 15.187], [-9.425, -3.265, 15.187], [-2.356, -0.816, 15.187], [-5.184, 7.346, 15.187], [-0.942, 6.53, 15.187], [-3.77, 3.265, 15.187], [-6.598, 0.0, 15.187], [-1.885, 1.632, 14.4], [-3.299, 5.714, 14.4], [-6.126, 2.449, 14.4], [-8.954, -0.816, 14.4], [-4.712, -1.632, 14.4], [-7.54, 6.53, 14.4], [-0.471, 8.979, 14.4], [0.0, 0.0, 13.604], [-1.414, 4.081, 13.604], [-4.241, 0.816, 13.604], [-7.069, -2.449, 13.604], [-2.828, 8.162, 13.604], [-5.655, 4.897, 13.604], [-8.482, 1.632, 13.604], [-6.126, 2.449, 11.787], [-7.54, 6.53, 11.787], [-0.471, 8.979, 11.787], [-3.299, 5.714, 11.787], [-8.954, -0.816, 11.787], [-1.885, 1.632, 11.787], [-4.712, -1.632, 11.787], [0.0, 0.0, 11.001], [-1.414, 4.081, 11.001], [-4.241, 0.816, 11.001], [-7.069, -2.449, 11.001], [-2.828, 8.162, 11.001], [-5.655, 4.897, 11.001], [-8.482, 1.632, 11.001], [-8.011, 4.081, 10.189], [-9.425, -3.265, 10.189], [-2.356, -0.816, 10.189], [-5.184, 7.346, 10.189], [-0.942, 6.53, 10.189], [-3.77, 3.265, 10.189], [-6.598, 0.0, 10.189], [-4.241, 0.816, 8.372], [-5.655, 4.897, 8.372], [-8.482, 1.632, 8.372], [-1.414, 4.081, 8.372], [-7.069, -2.449, 8.372], [0.0, 0.0, 8.372], [-2.828, 8.162, 8.372], [-8.011, 4.081, 7.6], [-9.425, -3.265, 7.6], [-2.356, -0.816, 7.6], [-5.184, 7.346, 7.6], [-0.942, 6.53, 7.6], [-3.77, 3.265, 7.6], [-6.598, 0.0, 7.6], [-6.126, 2.449, 6.975], [-7.54, 6.53, 6.975], [-0.471, 8.979, 6.975], [-3.299, 5.714, 6.975], [-8.954, -0.816, 6.975], [-1.885, 1.632, 6.975], [-4.712, -1.632, 6.975]]}}], "run_times": ["starting structure from the learned potential PET-MAD, 2 runs (99 to 120 atoms): 45 to 51 s each on 16 vCPUs (AMD EPYC).", "r²SCAN+rVV10 relaxation in our DFT code, 2 runs (99 to 120 atoms): 302 to 528 s each on 60 vCPUs (AMD EPYC).", "r²SCAN+rVV10 single point in our DFT code, 2 runs (99 to 120 atoms): 222 to 275 s each on 60 vCPUs (AMD EPYC).", "r²SCAN+rVV10 single points on the whole and its two parts in our DFT code, 2 runs (99 to 120 atoms): 147 to 185 s each on 60 vCPUs (AMD EPYC)."]}